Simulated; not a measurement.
{"formula": "La5Si3", "space_group": "I4/mcm", "property": "relaxed structure and ground state", "method": {"name": "PBE", "program": "dft", "in_general": "The crystal is relaxed with density functional theory in a plane-wave PAW code, using PBE, a GGA functional, with spin. DFT starts from a learned potential's guess (PET-MAD or PET-OMat) where that lies near the starting structure, and from the starting structure too where the guess goes far. A few collinear magnetic orders are tried wherever a moment survives, and the relaxation keeps the starting symmetry unless such an order lowers it. All this is at 0 K, for perfectly ordered crystals, without zero-point energy, spin–orbit coupling, a Hubbard U or long-range dispersion forces."}, "structure": {"cell": {"a": 8.016, "c": 13.908}, "sites": [["La", "4c", 0, 0, 0], ["La", "16l", 0.179, 0.679, 0.1472], ["Si", "4a", 0, 0, 0.25], ["Si", "8h", 0.3871, 0.8871, 0]], "relaxed_in": "PBE", "starting_structure": "a measured one from the Crystallography Open Database", "before_relaxation": {"space_group": "I4/mcm", "cell": {"a": 7.976, "c": 14.107}, "sites": [["La", "4c", 0, 0, 0], ["La", "16l", 0.1769, 0.6769, 0.1466], ["Si", "4a", 0, 0, 0.25], ["Si", "8h", 0.3865, 0.8865, 0]]}}, "values": {"volume_Å3_per_atom": 27.93, "density_g_per_cm3": 5.79, "formation_energy_eV_per_atom": -0.602, "band_gap_eV": 0.0, "magnetic_order": "none"}, "measured": ["Measured at an unlisted temperature: a = 7.976 Å and c = 14.107 Å (Gout et al., Journal of Alloys and Compounds 338, 153, 2002; COD 1531377). The relaxed volume is 0.4% smaller. In the measured cell, the relaxed fractional coordinates put every atom within 0.03 Å of its measured place."], "notes_on_the_results": {"notes": ["Relaxed La₅Si₃: space group I4/mcm, 16 atoms in the primitive cell, 27.93 Å³ per atom, 5.79 g/cm³", "Neighbours: La1 has 6 Si (4 at 3.23 and 2 at 3.48 Å) and 8 La at 3.59 Å. La2 has 5 Si (1 at 3.12, 2 at 3.15 and 2 at 3.27 Å) and 11 La (3 at 3.28 to 3.59 and 8 at 4.05 to 4.17 Å). Si1 has 10 La (8 at 3.27 and 2 at 3.48 Å). Si2 has 1 Si at 2.56 Å and 8 La (2 at 3.12, 4 at 3.15 and 2 at 3.23 Å).", "Formation energy: −0.602 eV per atom, from double hcp La (space group P6_3/mmc) and Si (space group Fd-3m).", "Magnetism: no moments. No lower state came from starting with parallel or opposed spins.", "Band gap (PBE): none, so it is a metal. The density of states at the Fermi level, averaged over about 0.1 eV, is 1.08 per eV per atom."]}, "run_times": {"this_calculation": ["PBE single point, 12 runs (16 atoms): from 7 s (75 k-points, light settings) to 35 s (3×3×3 k-mesh, spin-polarised) on 4 vCPUs, summing to 4.2 min.", "PBE single point, 5 runs (spin-polarised, light settings): from 9 s (32 atoms, 36 k-points) to 17 s (32 atoms, 54 k-points) on 16 vCPUs, summing to 65 s.", "PBE relaxation (16 atoms, 5×5×5 k-mesh, 5 steps): 11 s on 16 vCPUs (AMD EPYC).", "PBE single point with band energies (16 atoms, 5×5×5 k-mesh, bands at 59 k-points): 9 s on 16 vCPUs (AMD EPYC).", "Together these used 39 vCPU-minutes."]}}